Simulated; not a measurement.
{"formula": "Zn2AlAsO6", "space_group": "C2/c", "property": "lattice thermal conductivity", "of": {"temperature_K": 600}, "method": {"name": "the phonons' Boltzmann equation with three-phonon, four-phonon and isotope scattering, and wave-like tunnelling between branches, on forces from r²SCAN", "program": "The DFT code, phono3py 4.13 and FourPhonon 1.3, with our own scripts for the force constants", "known_error": "In our test of r²SCAN near 300 K on 44 crystals that are bonded in three dimensions, it lay typically 13% above single crystals' measured values and 50% above polycrystals', and one in ten was off by a factor of 2."}, "notes": ["The crystal is taken as perfectly ordered, and any mixing of its elements on one kind of site, as in a solid solution, would usually lower the conductivity, and greatly if their masses differ widely.", "The conductivity is a mean over directions, for the perfect lattice as it is at 0 K, whether or not that survives to this temperature.", "The force constants were fitted to the forces in 70 randomly displaced supercells, with Born charges found by perturbation theory with r²SCAN.", "The strongest bonds set the cubic forces' share, which says little of a loosely held atom.", "The carriers' medians are weighted by the heat that each mode carries, and that of the free path needn't be the product of the other two. These medians follow whichever modes still carry the heat, so more scattering can raise them.", "Branches are counted from the lowest at each wavevector.", "The phonons' mesh has 350 wavevectors, and a listed mode's share of the heat is that of all its equivalent wavevectors together. The modes nearest Γ also stand for the longer waves that the mesh misses, so their shares, and those of the lowest frequencies, depend on the mesh.", "Tunnelling between branches is in the conductivity, and is left out of the shares of the heat and of the medians.", "An element's sites are numbered in the order in which the structure lists them.", "Wavevectors q are in the reciprocal axes of the conventional cell.", "The remaining notes are on the crystal's structure and ground state.", "The gap in r²SCAN is typically 20 to 30% too narrow, by our tests."], "values": {"conductivity_W_per_m_K": 5.3, "conductivity_by_axis_W_per_m_K": {"a": 4.3, "b": 5.2, "c": 6.4}, "isotopically_pure_conductivity_W_per_m_K": 5.3, "conductivity_in_100_nm_grains_W_per_m_K": 3.7, "conductivity_by_axis_within_one_100_nm_grain_W_per_m_K": {"a": 2.6, "b": 3.7, "c": 4.7}, "frequency_below_which_heat_is_carried_in_100_nm_grains_cm-1": {"50%": 75, "90%": 279}, "percent_of_heat_by_the_lowest_three_branches_in_100_nm_grains": 76, "lattice_thermal_diffusivity_mm2_per_s": 1.4, "isochoric_heat_capacity_MJ_per_m3_K": 3.71, "heat_carriers": {"median_free_path_nm": 50, "median_speed_km_per_s": 3.7, "median_lifetime_ps": 9.4, "percent_of_heat_capacity_that_carries_half_the_heat": 0.35}, "frequency_below_which_heat_is_carried_cm-1": {"50%": 63, "90%": 170}, "percent_of_heat_by_frequency_cm-1": {"0 to 50": 34, "50 to 100": 48, "100 to 150": 7, "150 to 200": 3, "200 to 250": 1, "250 to 300": 1, "300 to 350": 1, "350 to 400": 2, "over 400": 3}, "percent_of_heat_by_branch": {"1": 30, "2": 32, "3": 22, "4": 2, "5": 1, "6": 1, "7 to 60": 12}, "modes_that_carry_the_most_heat": [{"branch": 3, "at": "q = (1/5, 0, 0)", "equivalent_wavevectors": 2, "frequency_cm-1": 49, "speed_km_per_s": 6.7, "lifetime_ps": 26, "percent_of_heat": 4.4}, {"branch": 3, "at": "q = (0, 1/5, 0)", "equivalent_wavevectors": 2, "frequency_cm-1": 61, "speed_km_per_s": 7.6, "lifetime_ps": 14, "percent_of_heat": 3.6}, {"branch": 2, "at": "q = (1/5, 0, 0)", "equivalent_wavevectors": 2, "frequency_cm-1": 20, "speed_km_per_s": 3.2, "lifetime_ps": 89, "percent_of_heat": 3.4}, {"branch": 2, "at": "q = (1/5, 1/5, 0)", "equivalent_wavevectors": 4, "frequency_cm-1": 40, "speed_km_per_s": 4.0, "lifetime_ps": 28, "percent_of_heat": 3.2}, {"branch": 1, "at": "q = (1/5, 1/5, 0)", "equivalent_wavevectors": 4, "frequency_cm-1": 39, "speed_km_per_s": 4.4, "lifetime_ps": 21, "percent_of_heat": 3.0}, {"branch": 3, "at": "q = (1/5, 1/5, 0)", "equivalent_wavevectors": 4, "frequency_cm-1": 71, "speed_km_per_s": 6.5, "lifetime_ps": 9.4, "percent_of_heat": 2.9}, {"branch": 1, "at": "q = (0, 0, 1/7)", "equivalent_wavevectors": 2, "frequency_cm-1": 32, "speed_km_per_s": 3.8, "lifetime_ps": 36, "percent_of_heat": 2.8}, {"branch": 2, "at": "q = (0, 0, 1/7)", "equivalent_wavevectors": 2, "frequency_cm-1": 44, "speed_km_per_s": 4.4, "lifetime_ps": 22, "percent_of_heat": 2.4}], "heat_capacity_weighted_anharmonic_linewidth_percent_of_frequency": 3.4, "cubic_forces_at_classical_thermal_displacements_percent_of_harmonic": 19, "four_phonon_percent_of_heat_carrying_phonons_scattering": 9, "tunnelling_percent_of_conductivity": 12}, "structure": {"cell": {"a": 9.525, "b": 8.597, "c": 4.989, "beta": 97.34}, "sites": [["Zn", "8f", 0.1886, 0.0986, 0.2906], ["Al", "4e", 0, 0.4146, 0.25], ["As", "4e", 0, 0.7623, 0.25], ["O", "8f", 0.1003, 0.2667, 0.0804], ["O", "8f", 0.1033, 0.4153, 0.6149], ["O", "8f", 0.1238, 0.105, 0.6459]], "relaxed_in": "r²SCAN", "starting_structure": "a calculated one from the Alexandria database"}, "ground_state": {"method": "r²SCAN", "program": "dft", "energy_above_hull_meV_per_atom": 41, "magnetic_order": "none"}, "notes_on_the_results": {"notes": ["The conductivity would be 9% higher without four-phonon scattering, and unchanged in the relaxation-time approximation.", "Our own correction for the longest sound waves, which phono3py's mesh samples poorly, gives 17% of the conductivity.", "The grains' walls are taken to scatter every phonon. The conductivity in grains includes 0.64 W/(m K) of tunnelling, which was calculated again with the walls' scattering added to the modes' widths. The values by axis within one grain include tunnelling.", "Tunnelling isn't calculated again for the mean values without four-phonon scattering and with one isotope of each element, but is held at 0.64 W/(m K).", "By the fitted force constants, the lowest optical mode at Γ is 103 cm⁻¹, with 77% of its kinetic energy on Zn and 13% on As; and the lowest mode of the waves that double the cell, at the zone-boundary point q = (1, 0, 0), is 65 cm⁻¹, moving the atoms mostly along b, with 39% of its kinetic energy on Zn, 27% on O (11% on O3) and 26% on As. A mode can be low because its atoms are heavy, so these shares needn't show which atom is held most loosely.", "A separate calculation of its harmonic spectrum, by frozen waves, found no imaginary mode at its own wavevectors."]}, "run_times": {"this_property": ["Drawing of randomly displaced supercells: 3 s on 4 vCPUs (AMD EPYC).", "r²SCAN single point, 70 runs: from 6 s (80 atoms, 4 k-points) to 24 s (100 atoms, 2×2×2 k-mesh) on 16 vCPUs (AMD EPYC), summing to 16 min.", "r²SCAN single point, 4 runs (60 atoms, 6 k-points): 14 to 16 s each on 4 vCPUs (AMD EPYC), summing to 62 s.", "r²SCAN DFPT permittivity and Born charges with their ground state (20 atoms, 48 k-points, further k-points of its own for the field's response): 19 s on 16 vCPUs (AMD EPYC).", "phono3py and FourPhonon, phonon Boltzmann transport with three-phonon scattering and randomly sampled four-phonon processes, after a fit of force constants to given forces (20 atoms, 350 three-phonon q-points): 4.9 min on 16 vCPUs (Intel Xeon).", "Together these used 5.6 vCPU-hours."]}}